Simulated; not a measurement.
{"series": "CCHCHC* → CHCHC* + C*, on the clean faces of conductors", "what_changes": "the face", "about": "These values are gathered from the members' own records, and the series may have further members that aren't given here. A pair of members is compared in the methods that have both. The methods disagree on it if two put it in opposite orders, each by more than any stated margin, and it's otherwise too close to tell if one is within that margin. Signs are counted likewise. A percentage is null where the mean size is within the margin. Agreement between methods doesn't show that they're right.", "quantities": [{"quantity": "the reaction's energy, in eV", "methods_and_checks": ["Plane-wave PAW DFT. rev-vdW-DF2 made the structures and vibrations, from starts that learned potentials proposed, and r²SCAN+rVV10, optB88-vdW and RPBE are single points on those structures. optB88-vdW is close kin to rev-vdW-DF2, so their agreement shows little, and RPBE has no dispersion, so it binds large fragments too weakly. A star marks what is adsorbed. Each fragment is alone in its cell on a clean face, where a film that grows is crowded and rough. Energies are electronic, with no zero-point energy unless they say so. Against 9 binding energies of H, O and small molecules on Ru, Rh and Ir, derived from measurements, the mean absolute error was 0.33 eV (29% of the mean size) in rev-vdW-DF2, 0.49 (43%) in r²SCAN+rVV10, 0.33 (29%) in optB88-vdW and 0.29 (25%) in RPBE. In rev-vdW-DF2, all of them were too strong. RPBE's error is mostly that of NH₃ and two alkanes, which it binds too weakly or not at all. In rev-vdW-DF2, 7 differences between them of over 0.2 eV (0.61 on average) were 25% off, and 100% had the right sign. So rev-vdW-DF2 missed our pass mark (0.2 eV and 25%, with differences under 50% off and 85% right in sign). Trends between faces are barely tested. No measured case had a halogen, a precursor or a large ligand, or was on Mo or a compound."], "members": [{"member": "C49-TiSi₂(021)", "rev-vdW-DF2": -0.46, "r²SCAN+rVV10": -0.46, "optB88-vdW": -0.51, "RPBE": -0.29}, {"member": "C54-TiSi₂(111)", "note": "CCHCHC* moves an atom of the slab by 0.94 Å, so it doesn't simply lie on the face as that was cut. C* moves an atom of the slab by 1.31 Å, so it doesn't simply lie on the face as that was cut.", "rev-vdW-DF2": -0.07, "r²SCAN+rVV10": -0.04, "optB88-vdW": -0.09, "RPBE": 0.06}, {"member": "C54-TiSi₂(131)", "note": "C* moves an atom of the slab by 0.88 Å, so it doesn't simply lie on the face as that was cut.", "rev-vdW-DF2": 0.52, "r²SCAN+rVV10": 0.39, "optB88-vdW": 0.39, "RPBE": 0.56}, {"member": "Ir(111)", "rev-vdW-DF2": 0.53, "r²SCAN+rVV10": 0.42, "optB88-vdW": 0.54, "RPBE": 0.57}, {"member": "Ir(211)", "rev-vdW-DF2": -0.35, "r²SCAN+rVV10": -0.51, "optB88-vdW": -0.35, "RPBE": -0.3}, {"member": "Mo(321)", "rev-vdW-DF2": 0.0, "r²SCAN+rVV10": -0.13, "optB88-vdW": -0.07, "RPBE": -0.14}, {"member": "Ni₂Al₃(10-11)", "rev-vdW-DF2": -0.36, "r²SCAN+rVV10": -0.46, "optB88-vdW": -0.52, "RPBE": -0.44}, {"member": "Pt(111)", "rev-vdW-DF2": 0.48, "r²SCAN+rVV10": 0.31, "optB88-vdW": 0.5, "RPBE": 0.54}, {"member": "Rh(100)", "rev-vdW-DF2": 0.09, "r²SCAN+rVV10": -0.02, "optB88-vdW": 0.11, "RPBE": 0.13}, {"member": "Rh(111)", "rev-vdW-DF2": 0.54, "r²SCAN+rVV10": 0.39, "optB88-vdW": 0.56, "RPBE": 0.59}, {"member": "Ru(0001)", "rev-vdW-DF2": 0.28, "r²SCAN+rVV10": 0.14, "optB88-vdW": 0.3, "RPBE": 0.34}, {"member": "Ru(10-11)", "rev-vdW-DF2": -0.18, "r²SCAN+rVV10": -0.33, "optB88-vdW": -0.07, "RPBE": -0.12}, {"member": "hexagonal MoSi₂(10-11)", "rev-vdW-DF2": -0.16, "r²SCAN+rVV10": -0.27, "optB88-vdW": -0.12, "RPBE": -0.12}, {"member": "tetragonal MoSi₂(110)", "rev-vdW-DF2": 0.03, "r²SCAN+rVV10": -0.02, "optB88-vdW": -0.02, "RPBE": -0.03}, {"member": "γ-TiAl(110)", "rev-vdW-DF2": 0.48, "r²SCAN+rVV10": 0.39, "optB88-vdW": 0.46, "RPBE": 0.65}, {"member": "θ-CuAl₂(001)", "rev-vdW-DF2": 0.25, "r²SCAN+rVV10": 0.35, "optB88-vdW": 0.15, "RPBE": 0.1}], "agreement": {"margin": 0.05, "all methods but RPBE": {"on_each_member's_sign": {"agree": 12, "disagree": 0, "too_close_to_tell": 4}, "on_each_pair's_order": {"agree": 91, "disagree": 3, "too_close_to_tell": 26}}, "all methods": {"on_each_member's_sign": {"agree": 12, "disagree": 1, "too_close_to_tell": 3}, "on_each_pair's_order": {"agree": 89, "disagree": 7, "too_close_to_tell": 24}}, "r²SCAN+rVV10 against rev-vdW-DF2": {"on_each_member's_sign": {"agree": 12, "disagree": 0, "too_close_to_tell": 4}, "on_each_pair's_order": {"agree": 97, "disagree": 1, "too_close_to_tell": 22}, "mean_difference": -0.0919, "mean_absolute_difference_as_percent_of_the_mean_size": 36.2, "mean_absolute_difference_in_changes_between_members_as_percent_of_their_mean_size": 19.6}, "optB88-vdW against rev-vdW-DF2": {"on_each_member's_sign": {"agree": 14, "disagree": 0, "too_close_to_tell": 2}, "on_each_pair's_order": {"agree": 100, "disagree": 0, "too_close_to_tell": 20}, "mean_difference": -0.0225, "mean_absolute_difference_as_percent_of_the_mean_size": 17.6, "mean_absolute_difference_in_changes_between_members_as_percent_of_their_mean_size": 19.0}, "RPBE against rev-vdW-DF2": {"on_each_member's_sign": {"agree": 13, "disagree": 1, "too_close_to_tell": 2}, "on_each_pair's_order": {"agree": 98, "disagree": 4, "too_close_to_tell": 18}, "mean_difference": 0.03, "mean_absolute_difference_as_percent_of_the_mean_size": 28.0, "mean_absolute_difference_in_changes_between_members_as_percent_of_their_mean_size": 25.4}}}, {"quantity": "the barrier, as the rise from the reactants to the highest of them, the top and the products, in eV", "methods_and_checks": ["Plane-wave PAW DFT. rev-vdW-DF2 made the structures and vibrations, from starts that learned potentials proposed, and r²SCAN+rVV10, optB88-vdW and RPBE are single points on those structures. optB88-vdW is close kin to rev-vdW-DF2, so their agreement shows little, and RPBE has no dispersion, so it binds large fragments too weakly. A star marks what is adsorbed. Each fragment is alone in its cell on a clean face, where a film that grows is crowded and rough. Energies are electronic, with no zero-point energy unless they say so. Against 15 barriers of small molecules on Ru, Rh, Ir and NiAl, derived from measurements (three are those of functionals that match molecular beams, one of them RPBE), the mean absolute error was 0.41 eV (46% of the mean size) in rev-vdW-DF2, 0.50 (55%) in r²SCAN+rVV10, 0.35 (39%) in optB88-vdW and 0.16 (18%) in RPBE. On average rev-vdW-DF2 put the 7 from the gas 0.56 eV (77%) too low, the 5 splittings on the surface 0.29 eV (31%) too low and the 3 recombinations 0.28 eV (22%) too high. In rev-vdW-DF2, 29 differences between them of over 0.2 eV (0.87 on average) were 58% off, and 86% had the right sign. So rev-vdW-DF2 missed our pass mark (0.2 eV and 25%, with differences under 50% off and 85% right in sign). RPBE met it. Trends between faces are barely tested. No measured case had a halogen, a precursor or a large ligand, or was on Mo or a silicide."], "members": [{"member": "C49-TiSi₂(021)", "rev-vdW-DF2": 1.37, "r²SCAN+rVV10": 1.48, "optB88-vdW": 1.33, "RPBE": 1.39}, {"member": "C54-TiSi₂(111)", "note": "CCHCHC* moves an atom of the slab by 0.94 Å, so it doesn't simply lie on the face as that was cut. C* moves an atom of the slab by 1.31 Å, so it doesn't simply lie on the face as that was cut. The top moves an atom of the slab by 1.12 Å, so it doesn't simply lie on the face as that was cut. ", "rev-vdW-DF2": 1.17, "r²SCAN+rVV10": 1.25, "optB88-vdW": 1.19, "RPBE": 1.32}, {"member": "C54-TiSi₂(131)", "note": "C* moves an atom of the slab by 0.88 Å, so it doesn't simply lie on the face as that was cut. On a rigid slab the saddle has no imaginary mode, so its lowest one is left out of the rates. ", "rev-vdW-DF2": 1.6, "r²SCAN+rVV10": 1.67, "optB88-vdW": 1.52, "RPBE": 1.71}, {"member": "Ir(111)", "rev-vdW-DF2": 1.65, "r²SCAN+rVV10": 1.69, "optB88-vdW": 1.65, "RPBE": 1.69}, {"member": "Ir(211)", "rev-vdW-DF2": 1.17, "r²SCAN+rVV10": 1.11, "optB88-vdW": 1.21, "RPBE": 1.25}, {"member": "Mo(321)", "rev-vdW-DF2": 0.83, "r²SCAN+rVV10": 0.83, "optB88-vdW": 0.83, "RPBE": 0.78}, {"member": "Ni₂Al₃(10-11)", "rev-vdW-DF2": 1.48, "r²SCAN+rVV10": 1.59, "optB88-vdW": 1.37, "RPBE": 1.53}, {"member": "Pt(111)", "rev-vdW-DF2": 1.83, "r²SCAN+rVV10": 1.87, "optB88-vdW": 1.83, "RPBE": 1.85}, {"member": "Rh(100)", "rev-vdW-DF2": 1.32, "r²SCAN+rVV10": 1.3, "optB88-vdW": 1.35, "RPBE": 1.38}, {"member": "Rh(111)", "rev-vdW-DF2": 1.53, "r²SCAN+rVV10": 1.54, "optB88-vdW": 1.56, "RPBE": 1.58}, {"member": "Ru(0001)", "rev-vdW-DF2": 1.3, "r²SCAN+rVV10": 1.3, "optB88-vdW": 1.33, "RPBE": 1.35}, {"member": "Ru(10-11)", "rev-vdW-DF2": 1.4, "r²SCAN+rVV10": 1.45, "optB88-vdW": 1.41, "RPBE": 1.38}, {"member": "hexagonal MoSi₂(10-11)", "rev-vdW-DF2": 1.4, "r²SCAN+rVV10": 1.35, "optB88-vdW": 1.51, "RPBE": 1.29}, {"member": "tetragonal MoSi₂(110)", "note": "The top moves an atom of the slab by 1.16 Å, so it doesn't simply lie on the face as that was cut. ", "rev-vdW-DF2": 2.0, "r²SCAN+rVV10": 2.22, "optB88-vdW": 1.86, "RPBE": 1.91}, {"member": "γ-TiAl(110)", "rev-vdW-DF2": 1.51, "r²SCAN+rVV10": 1.54, "optB88-vdW": 1.46, "RPBE": 1.52}, {"member": "θ-CuAl₂(001)", "rev-vdW-DF2": 1.2, "r²SCAN+rVV10": 1.29, "optB88-vdW": 1.17, "RPBE": 1.18}], "agreement": {"margin": 0.05, "all methods but RPBE": {"on_each_member's_sign": {"agree": 16, "disagree": 0}, "on_each_pair's_order": {"agree": 90, "disagree": 3, "too_close_to_tell": 27}}, "all methods": {"on_each_member's_sign": {"agree": 16, "disagree": 0}, "on_each_pair's_order": {"agree": 86, "disagree": 6, "too_close_to_tell": 28}}, "r²SCAN+rVV10 against rev-vdW-DF2": {"on_each_member's_sign": {"agree": 16, "disagree": 0}, "on_each_pair's_order": {"agree": 102, "disagree": 0, "too_close_to_tell": 18}, "mean_difference": 0.045, "mean_absolute_difference_as_percent_of_the_mean_size": 4.3, "mean_absolute_difference_in_changes_between_members_as_percent_of_their_mean_size": 24.9}, "optB88-vdW against rev-vdW-DF2": {"on_each_member's_sign": {"agree": 16, "disagree": 0}, "on_each_pair's_order": {"agree": 96, "disagree": 1, "too_close_to_tell": 23}, "mean_difference": -0.0112, "mean_absolute_difference_as_percent_of_the_mean_size": 3.2, "mean_absolute_difference_in_changes_between_members_as_percent_of_their_mean_size": 22.2}, "RPBE against rev-vdW-DF2": {"on_each_member's_sign": {"agree": 16, "disagree": 0}, "on_each_pair's_order": {"agree": 100, "disagree": 2, "too_close_to_tell": 18}, "mean_difference": 0.0219, "mean_absolute_difference_as_percent_of_the_mean_size": 4.1, "mean_absolute_difference_in_changes_between_members_as_percent_of_their_mean_size": 24.9}}}]}